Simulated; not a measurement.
{"formula": "SnS", "space_group": "Pnma", "property": "point defect", "of": {"defect": "Mg on Sn's site"}, "method": {"name": "r²SCAN+rVV10 supercell at one k-point, searched from several starting structures in PBEsol, corrected for its size, and set against HSE06's band edges", "program": "VASP 6.6.1, with our DFT code for the band edges and the permittivity, and pydefect 0.10.1 for the correction", "known_error": "This sort of defect wasn't checked systematically, but donors' levels deeper than 0.1 eV were 0.4 eV from measured ones on average, and anion vacancies' 0.6 eV; formation energies were 0.5 eV off for Schottky and Frenkel pairs, nearly all in halides, and a like calculation of neutral oxygen vacancies was 0.8 eV off."}, "notes": ["Charges from +2 to −2 were calculated, in a supercell of 48 atoms whose images lie 9.7 Å apart. There, at one mean-value k-point, away from Γ, VASP relaxed 16 defect structures with PBEsol, and then, with r²SCAN+rVV10, the best at each charge that the defect held. A relaxation stops, often at its first step in the second functional, once it is predicted to gain under 4 meV more in the first or 8 meV in the second, and that gain is counted. One that runs out of steps may have up to 50 meV left. The size correction (after Kumagai and Oba) uses a static permittivity of 23 to 33 by axis."], "caution": "Some of these results are doubtful; see the notes after them.", "structure": {"cell": {"a": 11.176, "b": 3.956, "c": 4.444}, "sites": [["Sn", "4c", 0.1186, 0.25, 0.1289], ["S", "4c", 0.3501, 0.25, 0.0154]], "relaxed_in": "r²SCAN+rVV10", "starting_structure": "a measured one from the Crystallography Open Database"}, "values": {"host_band_gap_eV": 1.18, "stable_charges": [0], "transition_levels": [], "formation_energy_with_fermi_level_at_valence_band_top_eV": {"0": 1.11, "-1": 2.43, "-2": 3.89}, "formation_energy_with_fermi_level_in_mid_gap_eV": 1.11, "growth_for_these_energies": {"favours_the_defect": "most", "chemical_potentials_from_elements_at_0_K_eV": {"Mg": -2.35, "Sn": 0.0}, "in_equilibrium_with": ["solid MgS from the Materials Project"]}}, "ground_state": {"method": "r²SCAN+rVV10", "program": "our DFT code", "energy_above_hull_meV_per_atom": 0, "magnetic_order": "none"}, "notes_on_the_results": {"notes": ["Aligned by the mean electrostatic potential, HSE06's valence-band top lies 0.15 eV below r²SCAN+rVV10's, and its conduction-band bottom 0.05 eV above r²SCAN+rVV10's, whose gap is 0.98 eV with the supercell's settings. These values leave out spin–orbit coupling, which narrows the ground state's gap by 0.02 eV. Unless it is said below, a deep level stays put while those edges move, so its depth changes by that edge's shift.", "The defect is neutral at every Fermi level, with no level in the gap. No negative state was found to be stable in the gap (though the crossing (0/−1) lies only 0.15 eV inside the conduction band).", "At a charge of 0, it has 3 S at 2.45 Å, where Sn had 3 S at 2.64 Å, and lies 0.4 Å off the site.", "At a charge of −2 it or the atoms near it can rearrange, but the best such structure that was found misses being stable by 0.43 eV where it comes nearest: it has 5 S at 2.48 to 2.65 Å, where Sn had 3 S at 2.64 Å, and lies 0.5 Å off the site.", "With the Fermi level at the valence-band top, the formation energy is 2.61 eV at a charge of +2. By these runs that charge is never stable, and in a larger cell the defect may not keep it.", "At a charge of −1, where it isn't stable, the last carriers may be the band's own, which only so small a cell holds near the defect. An electron that might trap itself beside it wasn't sought. Places off the site weren't searched at a charge of 0, and so small an ion may lie lower at one. Only the nearest neighbours are listed, so longer bonds may be left out.", "The remaining notes are on the crystal's structure and ground state.", "At its size, the gap in r²SCAN+rVV10 is typically 20 to 40% too narrow, by our tests, and can be under half the real one."]}, "run_times": {"this_property": ["Our DFT code, r²SCAN single point, 2 runs (8 atoms): 4 s (50 k-points) and 9 s (210 k-points) on 4 vCPUs (Intel Xeon 6975P-C).", "Our DFT code, r²SCAN single point with band energies, 5 runs (8 atoms): from 5 s (50 k-points, bands at 6 k-points) to 11 s (50 k-points, bands at 35 k-points) on 4 vCPUs, summing to 38 s.", "Our DFT code, HSE06 single point with band energies (8 atoms, 72 k-points, bands at 8 k-points): 2.0 min on 16 vCPUs (AMD EPYC).", "Our DFT code, r²SCAN DFPT Γ-point phonons, permittivity and Born charges with their ground state (8 atoms, 120 k-points, 360-point k-mesh for the density and further k-points of its own for the field's response): 6.5 min on 4 vCPUs (Intel Xeon Platinum 8488C).", "pydefect, finite-size charge corrections, 17 runs: 2 to 3 s each on 4 vCPUs (AMD EPYC), summing to 40 s.", "Its runs, timed or not, include those on the perfect crystal, and any on an element, but not those behind its hull of competing phases."]}}